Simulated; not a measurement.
{"formula": "NiSn", "space_group": "P6_3/mmc", "property": "optical response and colour of a metal", "method": {"name": "r²SCAN", "program": "dft", "known_error": "In our tests on 21 metals, its reflectance near 633 nm missed the measured one by 4 percentage points in the median, but by 19 to 28 in copper, TiN and AuAl₂, and in an earlier test by 38 in VN."}, "notes": ["The spectrum is that of independent particles, without local fields or spin–orbit coupling. The free electrons' damping isn't calculated, but taken as 0.1 eV. The transitions between bands are smeared by 0.1 eV, and their lifetimes, which would smooth peaks and dips, are left out.", "A reflectance is a flat surface's at normal incidence, and the colour is that of its mirror reflection in daylight. They and ε are means over polarisations. The film is free-standing and has that mean ε, and the sunlight is AM1.5G. The sphere is far smaller than the wavelength, and a value for a range is a mean over photon energy. The dip is the lowest clear local minimum from 390 to 750 nm, and its place is only rough.", "The lowest plasmon is taken as the first energy at which ε₁ rises through zero with an ε₂ under 2, or under 5 if that zero is sharp. The strongest peak of energy loss can lie far higher. Over 8 eV ε₁ often grazes zero, so the plasmon can be many eV wide, and another zero could have counted. Its energy hasn't been tested against measurement."], "values": {"unscreened_plasma_energy_of_free_electrons_eV": 7.11, "least_unscreened_plasma_energy_over_polarisations_eV": 5.47, "polarisation_of_plasmon_and_onset": "across c", "lowest_plasmon_eV": 14.95, "interband_onset_eV": null, "reflectance_percent": {"450 nm": 46, "550 nm": 55, "633 nm": 55, "650 nm": 55}, "permittivity_at_633_nm": {"ε1": 0.26, "ε2": 15}, "dip_in_reflectance": {"wavelength_nm": 440, "reflectance_percent": 46}, "interband_ε2": {"0.5 eV": 21, "0.75 eV": 31, "1 eV": 21, "1.25 eV": 12, "1.5 eV": 9.0, "2 eV": 15, "3 eV": 16, "5 eV": 7.5}, "colour_CIELAB": {"L*": 79, "a*": -4, "b*": 7, "C*": 8}, "sunlight_absorbed_by_an_opaque_piece_percent": 36, "daylight_through_a_10_nm_film_percent": 28, "width_of_hyperbolic_range_eV": 0.18, "absorption_of_a_small_sphere_in_water_um2_per_um3": {"400 to 700 nm": 15, "700 to 1350 nm": 6.0}, "mean_interband_ε2_from_800_to_2500_nm": 19}, "structure": {"cell": {"a": 3.948, "c": 5.038}, "sites": [["Ni", "2a", 0, 0, 0], ["Sn", "2c", "1/3", "2/3", 0.25]], "relaxed_in": "r²SCAN", "starting_structure": "a calculated one from the Open Quantum Materials Database"}, "ground_state": {"method": "r²SCAN", "program": "dft", "energy_above_hull_meV_per_atom": 0, "magnetic_order": "none"}, "notes_on_the_results": {"notes": ["The free electrons' plasma energy is 7.11 eV (7.8 across c and 5.5 along c). The plasmon is given for light polarised across c, where the crystal conducts best. That polarisation's ε₁ first rises through zero at 2.79 eV, but with an ε₂ of 12 that is too damped to count as a plasmon. The lowest zero that is sharp, or has little loss, is the plasmon at 14.95 eV.", "Up to 8 eV, the mean ε₂ of the transitions between bands has local peaks of 31 at 0.8 eV, 16 at 2.2 eV and 18 at 3.2 eV. For light polarised across c, the ε₂ of the transitions between bands is already over 1 at 0.3 eV, the lowest energy that is looked at, so no onset is given. A clear window, in which it stays under 1 just above the plasmon, is looked for only where the plasmon lies under 5 eV.", "At 633 nm, by axis, ε is −7.0 + 15i across c and 15 + 14i along c. Depending on the polarisation, it reflects 60% across c and 44% along c, a contrast of 16 points.", "Between 0.5 and 5 eV, a small sphere of it in water absorbs with its most prominent peak at 2.64 eV, where its cross-section for each volume is 21 μm² per μm³ and ε is −2.6 + 11i for the polarisation that absorbs most. By 5 eV that cross-section has risen further, to 71. The sphere's plasmon needs ε₁ near −3.5 and a small ε₂.", "From 1.48 eV to 1.66 eV the crystal is hyperbolic: ε₁ is negative for one polarisation and positive for another, and in both larger in size than ε₂. The loss matters least at 1.56 eV, where ε is −17 + 13i across c and 8.0 + 5.7i along c. Its lower end is set by the positive ε₁, and just beyond it ε is 5.1 + 5.4i along c. Its upper end is set by the negative ε₁, and just beyond it ε is −13 + 13i across c."]}, "run_times": {"this_property": ["r²SCAN single point with independent-particle optics (4 atoms, 1,089 k-points, 65 bands, k·p interpolation between the k-points): 41 s on 4 vCPUs (AMD EPYC)."]}}